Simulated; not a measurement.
{"film": "amorphous Al₂SiO₅", "guest": "Ir", "method": "Plane-wave PAW DFT in our DFT code, at Γ, in fixed periodic cells with one added atom of the guest. Many starts were proposed by a learned potential, and r²SCAN found every structure here, with a cutoff of 330 eV, coarse grids and a held total spin. Energies are single points at those structures, with a free spin and the program's search for lower electronic states, in r²SCAN, r²SCAN+rVV10 and PBEsol at 570 eV, and in HSE06 and DD-PBE0 at 510 eV. (The cutoffs are smooth, and the program's warnings quote their upper ends, 10% higher.) Another method may prefer another site, spin or path than r²SCAN's. DD-PBE0 is PBE0 with 1/ε∞ of exact exchange, here 0.39. A full shell with a wide gap was tested for a magnetic state only in r²SCAN. There is no spin–orbit coupling, and no thermal or zero-point term. A cell's highest filled and lowest empty Kohn–Sham levels are given where they lie at the guest, shifted for its images, which can put them outside the gap.", "cells": "The film is modelled by 6 periodic cells, with no surface, which were chosen from 8 for a low energy, a wide gap and few dangling bonds. First the learned potential PET-MAD-S 1.6 quenched them from the melt at a median rate of about 70 K/ps, with springs to keep hot anions from pairing. r²SCAN, in an earlier build of our DFT code, then aged each by keeping whichever of over 100 local disturbances lowered it, and r²SCAN+rVV10 relaxed it to zero stress. This record uses 2 of them.", "check_against_measurements": "We found no measured energy of solution or charge level to check these against. Ten ions' bonds in silica, two silicate glasses and As₂Se₃ were a mean of 3.7% from those in X-ray absorption, and mostly too long, which missed our mark of 3%. The measured ions have compensating charges nearby, which these lack, and six are in a glass of another composition.", "known_errors": "Cells scatter by a median 0.14 eV, and in 10 trials another seed's first search moved the stablest energy by a mean of 0.15 eV (each about 6% of a typical one), and at worst by 0.65 eV. In cells four times as large, 9 energies at charge +1 moved by a mean of 0.02 eV (about 1%), 16 at +2 by 0.10 eV (2%), and 10 at higher charges by 0.25 eV (5%), and at worst by 0.53 eV. About a tenth of charged sites have a potential that is centred away from the guest, and can be further off. VASP's r²SCAN, at the same structures, differed from 21 energies of solution by a mean of 0.04 eV (1.5%). A search twice as hard found a site over 0.1 eV lower for 16 of 81 charges, and ended that much higher for 3. Real films have rarer and deeper sites, and other defects, than a few small cells do, and their density may differ.", "film_alone": {"atoms_in_a_cell": {"Al": 28, "O": 70, "Si": 14}, "density_g_per_cm3": 2.85, "r²SCAN_permittivity_at_Γ_as_a_median_of_three_cells": {"static": 6.53, "optical": 2.55}, "gap_at_Γ_eV": {"r²SCAN": 4.64, "r²SCAN+rVV10": 4.55, "PBEsol": 3.92, "HSE06": 5.75, "DD-PBE0": 7.94}}, "definitions": "An energy of solution is that of moving one atom from its own crystal (fcc Ir, relaxed in each semilocal method on a dense mesh), or from the vacuum, to the lowest site found in a cell. Any electrons go to or from the middle of that method's gap. A real contact sets another Fermi level, and each eV higher adds the charge × 1 eV, so a negative energy needn't mean that the metal dissolves. A charge is the whole cell's, and needn't be the guest's oxidation state. Its images are corrected by Kumagai and Oba's scheme. Charges from −1 to +3 were tried. A learned potential relaxed over 100 starts in a cell, in its voids and its bonds, and at each charge r²SCAN relaxed the lowest few and some others. In cell 1 r²SCAN also started from low sites found there for Mo and In. In cell 2 r²SCAN also started from low sites found there for Mg, In and Ga. The guest replaces no atom, so a slow reaction with the film could end lower. A charge has values only if r²SCAN leaves no loose electron, hole or spin in the film in at least half of the cells, though the film's own bonds may take up or give a pair of electrons. A level under 0 or over the gap lies in a band. Two of the film's atoms count as bonded up to 0.33 Å over their covalent radii's sum, unless both are Si, Ge, B or P and they share two or more N, O or C neighbours. A bond is listed as broken or made only if their distance also changes by over 0.5 Å, and a metal's contacts with metals, Si or Ge aren't listed.", "stablest_charge_at_mid-gap": {"r²SCAN": "0", "r²SCAN+rVV10": "0", "PBEsol": "+1", "HSE06": "+1", "DD-PBE0": "+1"}, "its_mean_energy_of_solution_eV": {"from_its_crystal": {"r²SCAN": 3.95, "r²SCAN+rVV10": 3.94, "PBEsol": 4.06}, "from_the_free_atom": {"r²SCAN": -3.16, "r²SCAN+rVV10": -3.64, "PBEsol": -4.32, "HSE06": -2.79, "DD-PBE0": -2.72}}, "references'_moments_μB": {"the_free_atom": 3.0}, "mean_charge_levels_over_the_valence_edge_eV": {"r²SCAN": {"+3/+2": 0.8, "+2/+1": 1.37, "+1/0": 2.15, "0/−1": 2.88}, "r²SCAN+rVV10": {"+3/+2": 0.8, "+2/+1": 1.37, "+1/0": 2.17, "0/−1": 2.87}, "PBEsol": {"+3/+2": 0.78, "+2/+1": 0.89, "+1/0": 2.06, "0/−1": 2.3}, "HSE06": {"+3/+2": 1.7, "+2/+1": 2.24, "+1/0": 3.12, "0/−1": 3.8}, "DD-PBE0": {"+3/+2": 2.99, "+2/+1": 3.68, "+1/0": 4.44, "0/−1": 5.32}}, "methods_agree_on": {"the_stablest_charge": false, "the_sign_from_its_crystal": true, "the_sign_from_the_free_atom": true}, "by_charge": {"−1": {"mean_from_its_crystal_eV": {"r²SCAN": 4.51, "r²SCAN+rVV10": 4.53, "PBEsol": 4.49}, "mean_from_the_free_atom_eV": {"r²SCAN": -2.59, "r²SCAN+rVV10": -3.04, "PBEsol": -3.89, "HSE06": -1.62, "DD-PBE0": -0.89}, "r²SCAN_lowest_sites": {"cell 1": {"from_its_crystal_eV": 4.39, "charge_correction_in_that_eV": 0.25, "film's_bonds_changed": {"broken": {"Al–O": 4, "Si–O": 2}, "made": {"Al–O": 4, "Si–O": 1}}, "neighbours_Å": "O 2.04, O 2.07, Si 2.24, Si 2.31, Al 2.84", "guest's_Bader_charge_e": -0.92, "cell's_moment_μB": 0, "highest_filled_level": {"over_the_film's_valence_edge_eV": 2.21, "share_on_the_guest": 0.67}, "atoms_within_3.6_Å_of_the_guest_xyz": "O 0.60 1.10 -1.62; O -0.52 -0.94 1.77; Si -1.85 1.26 0.03; Si -1.45 -1.72 0.51; Al -0.43 -1.85 -2.11; Al 0.30 2.69 -0.94; O 1.31 -1.19 -2.29; O -2.03 -1.86 -1.18; O 1.32 2.68 0.57; O -1.35 2.75 -0.39; O -0.42 1.72 2.63; Al -0.55 0.04 3.21; Al 2.13 0.47 -2.42; O -3.02 0.74 -0.97; O -2.97 -1.24 0.93; O -2.67 1.35 1.51; Al 2.10 -2.33 -1.20; O -1.00 -3.21 0.83; O 1.97 -2.88 0.51; O 3.41 -0.82 -0.76"}, "cell 2": {"from_its_crystal_eV": 4.63, "charge_correction_in_that_eV": 0.27, "film's_bonds_changed": "none", "neighbours_Å": "O 2.06, O 2.20, Al 2.44, Al 2.48, Al 2.51, Al 3.12", "guest's_Bader_charge_e": -0.94, "cell's_moment_μB": 0, "highest_filled_level": {"over_the_film's_valence_edge_eV": 3.31, "share_on_the_guest": 0.75}, "atoms_within_3.6_Å_of_the_guest_xyz": "O -1.47 -1.24 -0.75; O 1.39 1.20 1.21; Al -0.29 1.71 1.72; Al -2.48 0.04 0.02; Al 1.02 -1.99 1.15; O 2.70 -1.02 0.65; O 0.35 -3.02 -0.14; Al -0.11 2.92 -1.09; Si 2.70 0.34 1.60; O -1.62 0.91 2.65; O -0.71 3.14 0.61; O -0.16 -2.30 2.37; O -2.83 1.75 0.14; O 1.59 2.92 -0.85; Al -1.68 -2.97 -0.59; O 1.12 -2.14 -2.59"}}}, "0": {"mean_from_its_crystal_eV": {"r²SCAN": 3.95, "r²SCAN+rVV10": 3.94, "PBEsol": 4.15}, "mean_from_the_free_atom_eV": {"r²SCAN": -3.16, "r²SCAN+rVV10": -3.64, "PBEsol": -4.23, "HSE06": -2.55, "DD-PBE0": -2.24}, "r²SCAN_lowest_sites": {"cell 1": {"from_its_crystal_eV": 4.22, "film's_bonds_changed": {"broken": {"Al–O": 3, "Si–O": 2}, "made": {"Al–O": 3, "Si–O": 1}}, "neighbours_Å": "O 2.04, O 2.09, Si 2.23, Si 2.43, O 2.51", "guest's_Bader_charge_e": -0.28, "cell's_moment_μB": 1.0, "guest's_Hirshfeld_moment_μB": 0.76, "highest_filled_level": {"over_the_film's_valence_edge_eV": 1.43, "share_on_the_guest": 0.6}, "lowest_empty_level": {"over_the_film's_valence_edge_eV": 3.22, "share_on_the_guest": 0.67}, "atoms_within_3.6_Å_of_the_guest_xyz": "O 0.56 1.01 -1.68; O -0.56 -1.00 1.74; Si -1.87 1.21 0.02; Si -1.41 -1.89 0.59; O -1.36 -1.80 -1.10; Al 0.29 2.59 -0.96; O 1.37 -1.33 -2.19; O 1.33 2.54 0.54; O -1.38 2.68 -0.43; O -0.40 1.58 2.59; Al -0.17 -2.24 -2.30; Al 2.10 0.36 -2.43; O -3.03 0.62 -0.97; Al -0.54 -0.06 3.25; O -2.66 1.23 1.51; O -2.95 -1.38 0.81; Al 2.22 -2.49 -1.14"}, "cell 2": {"from_its_crystal_eV": 3.67, "film's_bonds_changed": "none", "neighbours_Å": "O 1.98, O 2.07, Al 2.52, Al 2.63", "guest's_Bader_charge_e": -0.29, "cell's_moment_μB": 1.0, "guest's_Hirshfeld_moment_μB": 0.83, "highest_filled_level": {"over_the_film's_valence_edge_eV": 1.67, "share_on_the_guest": 0.83}, "lowest_empty_level": {"over_the_film's_valence_edge_eV": 3.26, "share_on_the_guest": 0.75}, "atoms_within_3.6_Å_of_the_guest_xyz": "O -1.48 -1.20 -0.56; O 1.28 1.07 1.24; Al -0.34 1.80 1.73; Al -2.62 0.08 -0.02; Al 1.07 -2.10 1.17; O 2.64 -1.09 0.68; O 0.29 -3.04 -0.12; Si 2.66 0.27 1.64; O -0.15 -2.16 2.36; O -1.66 0.93 2.59; Al -0.20 3.00 -1.17; O 1.48 2.76 -0.91; O -0.74 3.14 0.57; O -2.85 1.79 0.04; O 1.03 -2.11 -2.55; Al -1.72 -2.97 -0.50"}}}, "+1": {"mean_from_its_crystal_eV": {"r²SCAN": 4.11, "r²SCAN+rVV10": 4.04, "PBEsol": 4.06}, "mean_from_the_free_atom_eV": {"r²SCAN": -2.99, "r²SCAN+rVV10": -3.53, "PBEsol": -4.32, "HSE06": -2.79, "DD-PBE0": -2.72}, "r²SCAN_lowest_sites": {"cell 1": {"from_its_crystal_eV": 4.17, "charge_correction_in_that_eV": 0.28, "film's_bonds_changed": {"broken": {"Al–O": 3, "Si–O": 2}, "made": {"Al–O": 3, "Si–O": 1}}, "neighbours_Å": "O 2.02, O 2.03, O 2.15, Si 2.26, O 2.35", "guest's_Bader_charge_e": 0.25, "cell's_moment_μB": 0, "highest_filled_level": {"over_the_film's_valence_edge_eV": 0.54, "share_on_the_guest": 0.61}, "lowest_empty_level": {"over_the_film's_valence_edge_eV": 3.35, "share_on_the_guest": 0.53}, "atoms_within_3.6_Å_of_the_guest_xyz": "O 0.43 0.79 -1.80; O -0.89 -1.66 -0.77; O -0.63 -1.08 1.75; Si -2.00 1.06 -0.04; O 1.09 2.02 0.49; Al 0.11 2.38 -1.11; Si -1.46 -2.10 0.76; O -1.54 2.51 -0.57; O -0.56 1.38 2.61; O 1.35 -1.55 -2.29; Al 2.04 0.13 -2.52; O -3.07 0.33 -1.03; O -2.78 1.04 1.44; Al -0.20 -2.39 -2.28; Al -0.65 -0.22 3.38; O -3.01 -1.60 0.74; Al 0.71 2.58 2.25"}, "cell 2": {"from_its_crystal_eV": 4.06, "charge_correction_in_that_eV": 0.24, "film's_bonds_changed": "none", "neighbours_Å": "O 2.10, O 2.10, O 2.12, O 2.18", "guest's_Bader_charge_e": 0.39, "cell's_moment_μB": 0, "highest_filled_level": {"over_the_film's_valence_edge_eV": 1.54, "share_on_the_guest": 0.79}, "atoms_within_3.6_Å_of_the_guest_xyz": "O 0.10 2.10 -0.01; O 2.01 -0.52 0.35; O -2.00 0.61 -0.34; O 0.20 -2.16 -0.18; Si 1.68 -1.74 -0.73; Al -2.58 -0.62 0.80; Al -1.63 2.33 0.05; O 1.80 -1.18 -2.32; Al 1.65 2.82 0.33; Al 2.78 0.11 1.82; O 2.11 1.80 1.83; O 0.12 -1.30 3.09; O -2.31 -0.21 2.43; O -2.21 -0.66 -2.60; Si -0.99 -0.21 3.33; O -2.65 -2.28 0.16; Al -1.20 -3.29 0.21"}}}, "+2": {"mean_from_its_crystal_eV": {"r²SCAN": 5.06, "r²SCAN+rVV10": 4.95, "PBEsol": 5.13}, "mean_from_the_free_atom_eV": {"r²SCAN": -2.04, "r²SCAN+rVV10": -2.63, "PBEsol": -3.25, "HSE06": -2.15, "DD-PBE0": -2.42}, "r²SCAN_lowest_sites": {"cell 1": {"from_its_crystal_eV": 4.98, "charge_correction_in_that_eV": 0.74, "film's_bonds_changed": {"broken": {"Al–O": 2}, "made": {"Al–O": 2, "Si–O": 1}}, "neighbours_Å": "O 2.00, O 2.06, O 2.20, O 2.55", "guest's_Bader_charge_e": 1.0, "cell's_moment_μB": 1.0, "guest's_Hirshfeld_moment_μB": 0.81, "highest_filled_level": {"over_the_film's_valence_edge_eV": 0.27, "share_on_the_guest": 0.77}, "lowest_empty_level": {"over_the_film's_valence_edge_eV": 2.2, "share_on_the_guest": 0.75}, "atoms_within_3.6_Å_of_the_guest_xyz": "O 1.76 -0.22 0.92; O -0.41 1.74 1.02; O 0.59 -1.98 -0.76; O 0.05 2.08 -1.48; O 0.21 -1.84 1.97; Al 1.86 -2.20 0.79; Al 0.49 2.97 0.00; O -3.12 -0.07 -0.38; Si -1.40 -2.16 1.87; Al -1.12 -2.86 -1.06; O -2.37 -0.85 2.05; Si -0.45 1.80 2.71; Si -0.60 1.58 -2.87; Al 1.50 -0.58 2.95; O -1.93 0.60 -2.72; O 2.23 2.56 0.31; Al 2.97 1.16 1.20; O 0.29 0.59 3.35; O -1.77 -2.89 0.50; O 0.33 0.29 -3.43; O -2.02 -1.86 -2.22"}, "cell 2": {"from_its_crystal_eV": 5.15, "charge_correction_in_that_eV": 1.03, "film's_bonds_changed": "none", "neighbours_Å": "O 2.01, O 2.07, O 2.09, O 2.09", "guest's_Bader_charge_e": 0.94, "cell's_moment_μB": 1.0, "guest's_Hirshfeld_moment_μB": 0.82, "highest_filled_level": {"over_the_film's_valence_edge_eV": -0.48, "share_on_the_guest": 0.78}, "lowest_empty_level": {"over_the_film's_valence_edge_eV": 0.86, "share_on_the_guest": 0.76}, "atoms_within_3.6_Å_of_the_guest_xyz": "O 0.05 2.01 -0.02; O 0.12 -2.05 -0.23; O 1.99 -0.54 0.29; O -2.01 0.54 -0.26; Si 1.69 -1.81 -0.76; Al -1.70 2.29 0.08; Al -2.77 -0.65 0.82; O 1.76 -1.22 -2.32; O 2.03 1.75 1.80; O 0.09 -1.30 2.97; Al 1.63 2.80 0.32; Al 2.73 0.08 1.81; O -2.32 -0.23 2.41; O -2.21 -0.68 -2.57; Si -1.02 -0.24 3.33; Al -1.27 -3.31 0.19; O -2.72 -2.29 0.17; O -0.30 1.25 3.35"}}}, "+3": {"mean_from_its_crystal_eV": {"r²SCAN": 6.58, "r²SCAN+rVV10": 6.43, "PBEsol": 6.31}, "mean_from_the_free_atom_eV": {"r²SCAN": -0.52, "r²SCAN+rVV10": -1.15, "PBEsol": -2.07, "HSE06": -0.98, "DD-PBE0": -1.44}, "r²SCAN_lowest_sites": {"cell 1": {"from_its_crystal_eV": 6.34, "charge_correction_in_that_eV": 1.85, "film's_bonds_changed": {"broken": {"Al–O": 2}, "made": {"Al–O": 3, "Si–O": 1}}, "neighbours_Å": "O 1.96, O 2.02, O 2.14, O 2.15, O 2.24", "guest's_Bader_charge_e": 1.39, "cell's_moment_μB": 0, "highest_filled_level": {"over_the_film's_valence_edge_eV": -1.06, "share_on_the_guest": 0.65}, "lowest_empty_level": {"over_the_film's_valence_edge_eV": 1.2, "share_on_the_guest": 0.62}, "atoms_within_3.6_Å_of_the_guest_xyz": "O 1.81 -0.11 0.75; O -0.39 1.72 0.99; O 0.07 -1.49 1.54; O 0.05 1.65 -1.37; O 0.59 -1.96 -0.91; Al 1.91 -2.15 0.62; Si -1.50 -2.06 1.70; Al 0.38 3.04 -0.13; O -3.09 -0.06 -0.51; O -2.47 -0.78 1.96; Si -0.44 1.82 2.68; Si -0.56 1.43 -2.89; Al 1.60 -0.45 2.89; Al -1.14 -2.93 -1.18; O 0.31 0.61 3.32; O -1.87 -2.82 0.36; O 2.19 2.64 0.12; Al 3.01 1.30 1.05; O -1.91 0.51 -2.85; O 0.36 0.19 -3.53"}, "cell 2": {"from_its_crystal_eV": 6.82, "charge_correction_in_that_eV": 2.07, "film's_bonds_changed": {"broken": {"Al–O": 1}}, "neighbours_Å": "O 2.02, O 2.04, O 2.07, O 2.10, O 2.12, O 2.16", "guest's_Bader_charge_e": 1.42, "cell's_moment_μB": 0, "highest_filled_level": {"over_the_film's_valence_edge_eV": -1.11, "share_on_the_guest": 0.61}, "lowest_empty_level": {"over_the_film's_valence_edge_eV": 1.64, "share_on_the_guest": 0.59}, "atoms_within_3.6_Å_of_the_guest_xyz": "O -0.09 -1.75 -1.01; O 1.81 0.37 -0.88; O -1.88 -0.02 0.86; O 0.49 1.81 0.95; O 1.23 -1.26 1.19; O -1.23 0.81 -1.58; Al 1.48 -1.16 -1.69; Al -2.51 1.13 -0.34; Al 2.38 1.71 0.28; Al -0.25 3.22 0.05; Si -2.29 0.41 2.42; Al 0.34 1.87 2.79; Si 2.83 -0.98 1.56; O -1.99 2.80 0.02; O -1.01 0.96 3.18; Al 0.73 -2.96 1.67; O 3.13 0.61 1.42; Si -1.10 -2.85 -1.72"}}}}, "run_times": ["the guest's starting places, by geometry alone, 2 runs: 7 s each on 4 vCPUs (Intel Xeon).", "relaxations with a learned potential, and not DFT, 20 runs (113 atoms): 7 to 22 s each on one shared H100.", "relaxations at each charge, in r²SCAN at the searches' cutoff, in our DFT code, 2 runs (113 atoms): 205 to 254 s each on one H100.", "relaxations at each charge, in r²SCAN at the searches' cutoff, in our DFT code, 11 runs (113 atoms): 446 to 1,989 s each on 4 vCPUs (AMD EPYC 9755).", "relaxations of the film with the guest taken out, in r²SCAN at the searches' cutoff, in our DFT code, 4 runs (112 atoms): 118 to 521 s each on 4 vCPUs (AMD EPYC 9755).", "single points in r²SCAN, then r²SCAN+rVV10, then PBEsol, with the search for lower states, in our DFT code, 12 runs (112 to 113 atoms): 40 to 289 s each on 8 vCPUs (AMD EPYC, AMD EPYC 9755).", "single points in HSE06, then DD-PBE0, with the search for lower states, in our DFT code, 2 runs (112 atoms): 13 to 15 s each on one H200.", "single points in r²SCAN, with the search for lower states, in our DFT code (112 atoms): 99 s on 8 vCPUs (AMD EPYC 9755).", "single points in HSE06, then DD-PBE0, with the search for lower states, in our DFT code, 10 runs (113 atoms): 25 to 48 s each on one H100.", "the free atom in r²SCAN, in our DFT code (1 atoms): 272 s on 8 vCPUs (AMD EPYC).", "the free atom in r²SCAN+rVV10, in our DFT code (1 atoms): 353 s on 8 vCPUs (AMD EPYC).", "the free atom in PBEsol, in our DFT code (1 atoms): 389 s on 8 vCPUs (AMD EPYC).", "the free atom in HSE06, in our DFT code (1 atoms): 138 s on 8 vCPUs (AMD EPYC).", "the free atom in DD-PBE0, in our DFT code (1 atoms): 127 s on 8 vCPUs (AMD EPYC).", "the guest's own crystal, relaxed in r²SCAN, in our DFT code (1 atoms): 13 s on 8 vCPUs (AMD EPYC).", "the guest's own crystal, relaxed in r²SCAN+rVV10, in our DFT code (1 atoms): 15 s on 8 vCPUs (AMD EPYC).", "the guest's own crystal, relaxed in PBEsol, in our DFT code (1 atoms): 10 s on 8 vCPUs (AMD EPYC)."]}